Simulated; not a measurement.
{"film": "amorphous In–Hf–Zn oxide (In:Hf:Zn = 3:1:2)", "defect": "one added H", "series": "Added H atoms in amorphous In–Hf–Zn oxide (In:Hf:Zn = 3:1:2), from site to site", "method": "Plane-wave PAW DFT in our DFT code, at the one k-point (¼, ¼, ¼) and at the film's own fixed lattice. r²SCAN found the structures, with the middle of a smooth cutoff at 330 eV in the searches and then at 540 eV. HSE06, DD-PBE0 and HISS are single points at those structures, at 510 eV. DD-PBE0 has 1/ε∞ = 0.251 of exact exchange, by the film's calculated ε∞, and HISS is a double range-separated hybrid. An even number of electrons was relaxed without spin, and then tested for a lower magnetic state in r²SCAN, but in the hybrids only at saddles with a narrow gap. \"HSE06, relaxed\" is no single point, but has each structure converged again in HSE06. At each charge DFT relaxed starting structures about the site, and for a full shell that stayed there a learned potential proposed more. The lowest form at the site was taken, which needn't be the lowest in the cell. Where hops were searched, it then settled, step by step, into any lower minimum that it reaches with its electrons kept, either over less than 0.2 eV or, if that minimum is no hop away, by a way no higher than its lowest hop. Values are for the settled form unless they say otherwise. H was searched throughout one sphere, of radius 3.5 Å about an O, so its forms lie at different places. At +1 it's a hydroxyl. At −1 it was searched as H⁻ on metal, and separately as a hydroxyl beside two electrons that metals trap within 4.2 Å of the H, and a level takes the lower of those in each method unless it says otherwise. That second search mostly began by drawing two metals together as the O between them made way, or by making room for a lone pair on any Sn, Sb or Ge. It had no learned potential, hops or settling, so how fast its form arises is unknown, and charge 0 wasn't started from it. A hop moves an O or H by over 1.5 Å to another site, or changes what an H is bonded to. It keeps any trapped electrons at every minimum and saddle on its way, and in r²SCAN has a barrier back of at least 0.15 eV. Its barrier is r²SCAN's highest saddle over the start, with no zero-point energy or correction for images. Where it has several, those within 0.1 eV of that one were tested too, and some lower ones, as where its prefactor is large. Its rate adds the waiting time over any of them that lengthens the wait by a quarter or more in some method. An untested one may still be the slowest. A rate is along that one way, and counts no time in any minimum but the start. A hop's end may fall further. A single hop may be undone, so these aren't the activation energies of diffusion. Climbing-image nudged elastic bands (NEBs) ran towards the likeliest neighbouring minima. A saddle was sought at each hump, and any that converged was relaxed down both sides, until saddles, or NEBs with no hump, joined the two ends, or a few rounds had run. The lowest hops found are given, with each sort of end in turn. Rates are from harmonic transition-state theory with quantum modes and no thermal expansion, times Skodje and Truhlar's tunnelling factor for a parabolic barrier. A prefactor is one saddle's rate divided by exp(−barrier/kT), so it includes the zero-point energy, which the barrier leaves out. Every method's rate has r²SCAN's prefactor, in which any other mode within 15 cm⁻¹ of zero counts as 15. The modes are the whole cell's, at the lower cutoff. Structures and charges are r²SCAN's. A metal counts as bonded to O and to H within 2.65 and 2.45 Å for In, 2.75 and 2.45 Å for Hf and 2.5 and 2.25 Å for Zn. A bond to O is broken or made if it passes that by 0.15 Å on both sides. Coordinates are in Å from the O, the vacant site, the H or the middle of two H.", "film's_making": "The film is modelled by 6 cubic and periodic cells of 145 atoms, with no surface and no hydrogen of their own. They're fully oxidised (In at +3, Hf at +4, Zn at +2), so no cation dopes them, and they have no carriers. A learned potential cooled each from a melt, at 30 K/ps from 1,900 to 700 K, at no pressure. Its cations began mixed at random, and cells so small can't show whether they would separate. 1 more of this film's cells was dropped for beginning to crystallise. r²SCAN relaxed the cells to zero pressure, though a cube keeps a shear stress, mostly of 1 to 2 GPa, and aged them: it put a vacancy (neutral, and +2) or a proton at each O, or a hydride beside each metal atom, relaxed, undid that and relaxed again, and kept forms that were over 0.04 eV lower with no O–O or metal–metal bond. A wider search can still find lower ones. A sputtered or ALD film isn't made so, and its structure may differ.", "known_errors": "A random sample of defects was repeated, across some tens of amorphous oxides of In or Sn with various other cations. At the same structures, 55 r²SCAN barriers differed in VASP by 0.04 eV (root mean square; 5% of their mean). Against the RPA at the same structures, 227 barriers differed by 14% of their mean in r²SCAN, 8% in HSE06, 7% in DD-PBE0 and 18% in HISS (root mean squares). On average r²SCAN's were 7% lower, and HISS's 7% higher. The following tests are of the same methods in amorphous In–Ga–Zn oxides, and not in this film. At 34 sites r²SCAN's search was repeated with twice the effort and another seed. Of their 50 lowest barriers, 37 stayed within 0.05 eV. The rest moved by a median of 24%, and three several-fold, mostly as the defect began in another form. At the full cutoff and with opposite finite differences, 12 hops' r²SCAN prefactors moved by 0.08 of a decade (root mean square; 20%), but the harmonic approximation itself wasn't tested. Converged again in cells eight times as large, in r²SCAN at the lower cutoff, 61 barriers moved by 0.10 eV (root mean square; 12% of their mean), and most where the defect rearranges the film widely. Nine more had saddles whose filled level lay over r²SCAN's conduction edge or within 0.3 eV of it, and at least four of those ionised. Even with their electrons kept at the defect, the nine fell by 25% on average (17% in HSE06 at those structures), and two by over 75%. ", "lab_check": "Nothing that this method gives for defects in this film has been checked against measurements. Against six measured amorphous oxides with Sn or Mg, HSE06's gaps were on average 31% too narrow, and HISS's and DD-PBE0's 12 and 15% off (root mean squares). What follows is of the same method in oxides of In, Ga and Zn alone. We found no measurement of single hops in a film, or of H⁻'s, so only H⁺'s long-range diffusion was tested. For H⁺ in crystalline In₂O₃, HSE06's diffusivity at 450 °C was 6 times the measured one, within our bar of 30 times, but its activation energy was 44% (0.21 eV) too high, which misses our bar of 25%. In amorphous InGaZnO₄, HSE06's diffusivity (a geometric mean of eight cells) was off from four measured ones by a factor of 12 (from the logarithms' root mean square), within the bar of 30, being about 12 times too low at 100 °C and 19 times too high at 400. Its activation energy was 54% (0.44 eV) over the slope through those four, which misses the bar of 25%, and the other methods' were 46 to 68% over. The search was widened after the first comparison, in which HSE06 had a factor of 14 and 61%. The four are from one study, by way of a later paper's figure, of films rich in H whose ratio we took to be 1:1:1, and don't lie on one line: deuterium's slope up to 200 °C is 0.89 eV, and H's from 300 °C is 1.29. In crystalline ZnO, where we set no bar as measured slopes disagree, HSE06's diffusivity at 300 °C was about 85 times two measured ones, which traps may lower. Models of films' anneals and transistors' drift that were built on like calculations have missed their tests against measurements.", "cell": {"atoms": "In30 Hf10 Zn20 O85", "side_Å": 12.27, "film's_density_g/cm³": 7.16}, "site": "cell 4, site 114, an O that was chosen at random, apart from its cell's others", "charges": [{"charge": "+1", "start": {"hydrogen_is": "a hydroxyl", "hydrogen": [{"nearest_O_Å": 0.97, "next_O_Å": 2.05, "between_those_O_Å": 2.72, "nearest_O's_metals": "Zn at 1.99 Å (5 O), Zn at 2.14 Å (5 O), Zn at 2.16 Å (5 O)", "Bader_charge_e": 0.56}]}, "search": "29 relaxations at neighbouring places, 61 NEBs and 69 saddles", "hops": [{"hop": "the proton moves to another O", "saddles_on_the_way": 1, "H_moves_Å": [1.57], "film's_change": {"furthest_move": "Zn by 0.38 Å", "bonds_broken": "1 Zn–O"}, "saddle": {"its_unstable_mode_moves_most": "H", "hydrogen": [{"nearest_O_Å": 1.186, "next_O_Å": 1.26, "between_those_O_Å": 2.41, "nearest_O's_metals": "Zn at 1.97 Å (5 O), Zn at 2.03 Å (4 O), Zn at 2.08 Å (5 O)", "Bader_charge_e": 0.6}], "atoms_within_3.5_Å_of_the_moving_H_xyz": "H 0.00 0.00 0.00; O -0.03 -0.54 1.05; O -0.31 0.37 -1.16; Zn -0.69 -1.83 -0.45; Zn -0.56 1.22 1.77; O 2.26 0.99 -1.30; In 0.52 2.39 -1.45; In -2.43 0.84 -1.24; O -2.33 1.53 0.75; O 0.18 2.84 0.57; In 1.16 -0.35 -2.66; O 0.85 -2.26 -1.66; Zn 1.10 -1.64 2.34; O -2.49 -1.36 -1.26; O 2.70 -1.48 1.09; In 3.37 0.45 0.58", "imaginary_wavenumber_cm⁻¹": 832}, "end": {"hydrogen_is": "a hydroxyl", "hydrogen": [{"nearest_O_Å": 0.997, "next_O_Å": 1.69, "between_those_O_Å": 2.63, "nearest_O's_metals": "In at 2.19 Å (6 O), In at 2.21 Å (6 O), In at 2.28 Å (6 O), Zn at 2.44 Å (5 O)", "Bader_charge_e": 0.6}]}, "end_over_the_start_eV": {"r²SCAN": 0.03, "HSE06": 0.05, "DD-PBE0": 0.05, "HISS": 0.03, "HSE06, relaxed": 0.06}, "barrier_eV": {"r²SCAN": 0.22, "HSE06": 0.24, "DD-PBE0": 0.25, "HISS": 0.27, "HSE06, relaxed": 0.25}, "barrier's_range_across_methods": {"eV": 0.05, "percent_of_their_mean": 20}, "zero-point_change_eV": -0.12, "rates": {"100 °C": {"prefactor_THz": 140.0, "log10_of_the_rate_per_second": {"r²SCAN": 11.2, "HSE06": 10.9, "DD-PBE0": 10.8, "HISS": 10.5, "HSE06, relaxed": 10.8}, "range_in_decades": 0.7, "H's_rate_over_D's": 4.3}, "250 °C": {"prefactor_THz": 44.0, "log10_of_the_rate_per_second": {"r²SCAN": 11.5, "HSE06": 11.3, "DD-PBE0": 11.3, "HISS": 11.1, "HSE06, relaxed": 11.2}, "range_in_decades": 0.5, "H's_rate_over_D's": 2.9}, "400 °C": {"prefactor_THz": 24.0, "log10_of_the_rate_per_second": {"HSE06": 11.6, "DD-PBE0": 11.5, "HISS": 11.4, "HSE06, relaxed": 11.5}, "range_in_decades": 0.2, "H's_rate_over_D's": 2.4}}, "notes": ["No rate is given where the highest saddle counted, with its zero-point energy, is under 2kT, or where it would pass kT/h, as the theory then fails."]}, {"hop": "the proton moves to another O", "saddles_on_the_way": 2, "H_moves_Å": [3.22], "film's_change": {"furthest_move": "O by 0.62 Å", "move_over_0.5_Å": "1 O", "bonds_broken": "1 Zn–O", "bonds_made": "1 In–O and 1 Zn–O"}, "saddle": {"its_unstable_mode_moves_most": "H", "hydrogen": [{"nearest_O_Å": 1.21, "next_O_Å": 1.23, "between_those_O_Å": 2.43, "nearest_O's_metals": "Zn at 2.11 Å (5 O), Hf at 2.18 Å (6 O), In at 2.23 Å (5 O)", "Bader_charge_e": 0.6}], "atoms_within_3.5_Å_of_the_moving_H_xyz": "H 0.00 0.00 0.00; O 0.38 -1.01 0.54; O -0.24 1.15 -0.36; Zn 1.54 0.72 0.89; In -1.82 -1.40 0.56; Zn -0.73 0.61 -2.22; O -1.60 -1.14 -1.53; O 2.68 0.84 -0.75; O 0.72 1.62 2.38; Zn -1.21 1.70 2.15; O -2.35 0.13 1.94; Zn -0.75 3.01 -0.54; Hf 2.09 -2.34 0.79; O 2.99 -0.55 1.59; In 2.47 -0.39 -2.41", "imaginary_wavenumber_cm⁻¹": 976}, "end": {"hydrogen_is": "a hydroxyl", "hydrogen": [{"nearest_O_Å": 0.982, "next_O_Å": 1.81, "between_those_O_Å": 2.63, "nearest_O's_metals": "Zn at 2.08 Å (5 O), Hf at 2.20 Å (6 O), In at 2.40 Å (5 O)", "Bader_charge_e": 0.59}]}, "end_over_the_start_eV": {"r²SCAN": 0.11, "HSE06": 0.12, "DD-PBE0": 0.12, "HISS": 0.14, "HSE06, relaxed": 0.13}, "barrier_eV": {"r²SCAN": 0.88, "HSE06": 0.85, "DD-PBE0": 0.86, "HISS": 0.85, "HSE06, relaxed": 0.86}, "barrier's_range_across_methods": {"eV": 0.03, "percent_of_their_mean": 4}, "zero-point_change_eV": -0.11, "rates": {"100 °C": {"prefactor_THz": 160.0, "log10_of_the_rate_per_second": {"r²SCAN": 2.4, "HSE06": 2.7, "DD-PBE0": 2.6, "HISS": 2.8, "HSE06, relaxed": 2.6}, "range_in_decades": 0.4, "H's_rate_over_D's": 5.5}, "250 °C": {"prefactor_THz": 43.0, "log10_of_the_rate_per_second": {"r²SCAN": 5.2, "HSE06": 5.4, "DD-PBE0": 5.3, "HISS": 5.5, "HSE06, relaxed": 5.4}, "range_in_decades": 0.3, "H's_rate_over_D's": 3.3}, "400 °C": {"prefactor_THz": 22.0, "log10_of_the_rate_per_second": {"r²SCAN": 6.8, "HSE06": 7.0, "DD-PBE0": 6.9, "HISS": 7.0, "HSE06, relaxed": 6.9}, "range_in_decades": 0.2, "H's_rate_over_D's": 2.5}}}, {"hop": "the proton moves to another O", "saddles_on_the_way": 1, "H_moves_Å": [1.66], "film's_change": {"furthest_move": "O by 0.67 Å", "move_over_0.5_Å": "1 O", "bonds_broken": "1 In–O"}, "saddle": {"its_unstable_mode_moves_most": "H", "hydrogen": [{"nearest_O_Å": 1.252, "next_O_Å": 1.26, "between_those_O_Å": 2.51, "nearest_O's_metals": "Zn at 1.93 Å (4 O), Zn at 2.04 Å (4 O), Zn at 2.05 Å (5 O)", "Bader_charge_e": 0.59}], "atoms_within_3.5_Å_of_the_moving_H_xyz": "H 0.00 0.00 0.00; O -0.73 -0.49 0.89; O 0.80 0.47 -0.85; O -1.61 0.33 -1.52; Zn -1.76 -1.54 -0.54; Zn -1.67 1.11 1.44; In 2.36 0.44 0.65; O 1.78 -1.57 1.09; In 0.03 -0.45 -2.73; In -0.68 2.28 -1.54; Zn 0.14 -1.67 2.30; O -0.26 -2.34 -1.74; O -0.92 2.80 0.50; In 1.45 -2.69 -0.63; O 2.02 2.49 0.71", "imaginary_wavenumber_cm⁻¹": 1173}, "end": {"hydrogen_is": "a hydroxyl", "hydrogen": [{"nearest_O_Å": 0.981, "next_O_Å": 1.8, "between_those_O_Å": 2.53, "nearest_O's_metals": "In at 2.20 Å (6 O), In at 2.26 Å (6 O)", "Bader_charge_e": 0.59}]}, "end_over_the_start_eV": {"r²SCAN": 0.64, "HSE06": 0.66, "DD-PBE0": 0.66, "HISS": 0.65, "HSE06, relaxed": 0.65}, "barrier_eV": {"r²SCAN": 1.02, "HSE06": 1.07, "DD-PBE0": 1.07, "HISS": 1.14, "HSE06, relaxed": 1.06}, "barrier's_range_across_methods": {"eV": 0.12, "percent_of_their_mean": 11}, "zero-point_change_eV": -0.11, "rates": {"100 °C": {"prefactor_THz": 310.0, "log10_of_the_rate_per_second": {"r²SCAN": 0.7, "HSE06": 0.1, "DD-PBE0": 0.0, "HISS": -0.9, "HSE06, relaxed": 0.1}, "range_in_decades": 1.6, "H's_rate_over_D's": 6.3}, "250 °C": {"prefactor_THz": 71.0, "log10_of_the_rate_per_second": {"r²SCAN": 4.0, "HSE06": 3.6, "DD-PBE0": 3.5, "HISS": 2.9, "HSE06, relaxed": 3.6}, "range_in_decades": 1.1, "H's_rate_over_D's": 3.4}, "400 °C": {"prefactor_THz": 35.0, "log10_of_the_rate_per_second": {"r²SCAN": 5.9, "HSE06": 5.6, "DD-PBE0": 5.5, "HISS": 5.0, "HSE06, relaxed": 5.6}, "range_in_decades": 0.9, "H's_rate_over_D's": 2.6}}}]}, {"charge": "−1", "start": {"hydrogen_is": "H on metal", "hydrogen": [{"nearest_O_Å": 2.401, "its_metals": "In at 1.89 Å (5 O), In at 1.94 Å (5 O)", "Bader_charge_e": -0.48}]}, "search": "22 relaxations at neighbouring places, 16 NEBs and 21 saddles", "ionising": "It can give electrons to the conduction band, as it becomes a hydroxyl. In r²SCAN the lowest such way found has its top 1.42 eV over the start. That is only an upper bound, and has no rate, since the band lies well over its true edge at this k-point.", "hops": [{"hop": "H moves among the metals", "saddles_on_the_way": 1, "H_moves_Å": [4.61], "film's_change": {"furthest_move": "O by 0.76 Å", "move_over_0.5_Å": "2 O", "bonds_broken": "1 In–O, 1 Hf–O and 1 Zn–O", "bonds_made": "1 In–O and 1 Zn–O"}, "saddle": {"its_unstable_mode_moves_most": "H", "hydrogen": [{"nearest_O_Å": 2.287, "its_metals": "Hf at 2.04 Å (5 O), In at 2.05 Å (5 O), Hf at 2.35 Å (7 O)", "Bader_charge_e": -0.56}], "atoms_within_3.5_Å_of_the_moving_H_xyz": "H 0.00 0.00 0.00; Hf -0.75 -1.86 -0.33; In -1.03 1.49 -0.97; O 0.70 -1.68 1.38; O -1.51 -0.53 -1.71; Hf 2.23 -0.68 0.32; O -0.50 2.13 1.03; O 2.06 1.23 -0.43; O 1.17 -1.99 -1.09; O 1.94 0.59 2.15; Hf 1.53 2.43 1.33; O 0.23 1.85 -2.62; In -1.97 1.39 2.29; Zn 2.06 1.14 -2.41; O -1.11 -0.21 3.26; O -2.02 -2.53 1.23", "imaginary_wavenumber_cm⁻¹": 159}, "end": {"hydrogen_is": "H on metal", "hydrogen": [{"nearest_O_Å": 2.253, "its_metals": "Zn at 1.75 Å (5 O), Hf at 2.05 Å (6 O), Hf at 2.10 Å (6 O)", "Bader_charge_e": -0.55}]}, "end_over_the_start_eV": {"r²SCAN": 0.38, "HSE06": 0.37, "DD-PBE0": 0.38, "HISS": 0.42}, "barrier_eV": {"r²SCAN": 0.96, "HSE06": 0.97, "DD-PBE0": 0.97, "HISS": 1.08, "HSE06, relaxed": 0.97}, "barrier's_range_across_methods": {"eV": 0.12, "percent_of_their_mean": 12}, "zero-point_change_eV": -0.03, "rates": {"100 °C": {"prefactor_THz": 5.3, "log10_of_the_rate_per_second": {"r²SCAN": -0.2, "HSE06": -0.3, "DD-PBE0": -0.4, "HISS": -1.9, "HSE06, relaxed": -0.4}, "range_in_decades": 1.6, "H's_rate_over_D's": 1.1}, "250 °C": {"prefactor_THz": 4.5, "log10_of_the_rate_per_second": {"r²SCAN": 3.4, "HSE06": 3.3, "DD-PBE0": 3.3, "HISS": 2.2, "HSE06, relaxed": 3.3}, "range_in_decades": 1.2, "H's_rate_over_D's": 1.1}, "400 °C": {"prefactor_THz": 4.2, "log10_of_the_rate_per_second": {"r²SCAN": 5.4, "HSE06": 5.4, "DD-PBE0": 5.3, "HISS": 4.5, "HSE06, relaxed": 5.3}, "range_in_decades": 0.9, "H's_rate_over_D's": 1.1}}, "notes": ["At the end, relaxing in HSE06 led to another structure, with a move of 0.5 Å, so that has no value."]}, {"hop": "from H on metal to a hydroxyl", "saddles_on_the_way": 1, "H_moves_Å": [2.98], "film's_change": {"furthest_move": "O by 0.87 Å", "move_over_0.5_Å": "2 O and 1 In", "bonds_broken": "2 In–O and 1 Zn–O", "bonds_made": "1 In–O"}, "saddle": {"its_unstable_mode_moves_most": "H", "hydrogen": [{"nearest_O_Å": 1.343, "next_O_Å": 2.71, "between_those_O_Å": 2.83, "nearest_O's_metals": "Hf at 2.07 Å (6 O), In at 2.12 Å (5 O), In at 2.40 Å (6 O)", "its_metals": "In at 1.81 Å (4 O), In at 2.14 Å (5 O)", "Bader_charge_e": 0.0}], "atoms_within_3.5_Å_of_the_moving_H_xyz": "H 0.00 0.00 0.00; O 0.31 0.78 1.05; In -0.50 -0.45 -1.69; In -1.33 -0.44 1.62; Hf 2.36 0.68 0.76; O -2.47 0.99 0.55; O -0.83 1.87 -1.84; Zn -1.33 2.48 -0.09; O 2.56 -0.72 -1.09; O 2.06 1.97 -0.85; O -0.41 -2.03 2.56; O 2.74 -1.16 1.55; O -0.40 -2.51 -2.28; O 0.88 -0.01 -3.32", "imaginary_wavenumber_cm⁻¹": 982}, "end": {"hydrogen_is": "a hydroxyl", "hydrogen": [{"nearest_O_Å": 0.971, "next_O_Å": 2.13, "between_those_O_Å": 3.08, "nearest_O's_metals": "Hf at 2.15 Å (6 O), In at 2.25 Å (4 O), In at 2.43 Å (6 O)", "Bader_charge_e": 0.56}], "trapped_electrons": {"of_the_highest_filled_level": "In with 4 O has 20% (and gains 0.61 e), In with 4 O has 16% (and gains 0.51 e)", "closest_of_those_metals": "In–In at 2.70 Å, against 3.45 in the perfect film"}}, "end_over_the_start_eV": {"r²SCAN": 0.01, "HSE06": -0.05, "DD-PBE0": -0.05, "HISS": 0.08, "HSE06, relaxed": -0.05}, "barrier_eV": {"r²SCAN": 1.28, "HSE06": 1.31, "DD-PBE0": 1.32, "HISS": 1.51, "HSE06, relaxed": 1.31}, "barrier's_range_across_methods": {"eV": 0.23, "percent_of_their_mean": 17}, "zero-point_change_eV": -0.07, "rates": {"100 °C": {"prefactor_THz": 290.0, "log10_of_the_rate_per_second": {"r²SCAN": -2.8, "HSE06": -3.2, "DD-PBE0": -3.4, "HISS": -5.9, "HSE06, relaxed": -3.3}, "range_in_decades": 3.2, "H's_rate_over_D's": 2.5}, "250 °C": {"prefactor_THz": 140.0, "log10_of_the_rate_per_second": {"r²SCAN": 1.9, "HSE06": 1.6, "DD-PBE0": 1.4, "HISS": -0.4, "HSE06, relaxed": 1.5}, "range_in_decades": 2.3, "H's_rate_over_D's": 1.9}, "400 °C": {"prefactor_THz": 110.0, "log10_of_the_rate_per_second": {"r²SCAN": 4.5, "HSE06": 4.3, "DD-PBE0": 4.1, "HISS": 2.7, "HSE06, relaxed": 4.2}, "range_in_decades": 1.8, "H's_rate_over_D's": 1.6}}}]}], "note_on_the_runs": "A run of rough relaxations has up to four, with the time of all and the steps of the longest.", "run_times": ["rough r²SCAN relaxations of a search, in our DFT code, 15 runs (146 atoms): 118 to 2,724 s each on 4 vCPUs (AMD EPYC, Intel Xeon).", "rough r²SCAN bands, with their saddles and descents, in our DFT code, 77 runs (146 atoms): 146 to 8,025 s each on 4 vCPUs (AMD EPYC, Intel Xeon).", "r²SCAN saddle search and single point, in our DFT code, 6 runs (146 atoms): 278 to 479 s each on 8 vCPUs (AMD EPYC, Intel Xeon).", "single points in HSE06, DD-PBE0, HISS, with the search for lower states, in our DFT code, 10 runs (146 atoms): 42 to 96 s each on one H100.", "HSE06 saddle search and single point, in our DFT code, 5 runs (146 atoms): 30 to 56 s each on one H100.", "r²SCAN relaxation and single point, in our DFT code, 5 runs (146 atoms): 241 to 309 s each on 8 vCPUs (AMD EPYC).", "HSE06 relaxation and single point, in our DFT code, 5 runs (146 atoms): 24 to 31 s each on one H100.", "the whole cell's rough r²SCAN force constants, by finite differences, in our DFT code, 7 runs (146 atoms): 162 to 206 s each on one H100."]}